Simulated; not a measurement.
{"formula": "IrP3", "space_group": "Im-3", "property": "Seebeck coefficient against doping and temperature", "of": {"carriers": "holes"}, "method": {"name": "Boltzmann equation at a constant relaxation time, on HSE06's bands with spin–orbit coupling, as our own script fitted them to its levels and r²SCAN's", "program": "The DFT code and BoltzTraP2 26.3.1", "known_error": "In our tests on 16 doped crystals with gaps under 1 eV in r²SCAN, it missed 66 measured coefficients by 20 μV/K in the median, and nine in ten by under 70."}, "notes": ["BoltzTraP2 interpolated the bands from 158 k-points that symmetry leaves distinct, and misses further points near the edges by about 1 meV.", "Each mass is that of one parabolic band with as many holes and the same conductivity or Seebeck coefficient. Those are of the holes alone, and count the undoped crystal's own among them.", "While one sign of carrier conducts, the coefficient depends on how the relaxation time changes with energy, and not on its length. The second set of values has scattering in proportion to the density of states, which in doped crystals missed measurements by more, nearly always falling short, and sometimes had the wrong sign.", "The highest power factor is sought among the dopings of 10¹⁷ to 10²¹ per cm³ that give the coefficient the carriers' own sign, and leave the Fermi level within 0.5 eV of the gap.", "Doping only moves the Fermi level in the static crystal's bands, which is crude at 10²¹ per cm³. Phonon drag and polarons are left out, and whether the crystal can be so doped or so heated isn't calculated."], "caution": "Some of these results are doubtful; see the notes after them.", "values": {"net_doping_per_cm3": [1e+18, 1e+19, 1e+20, 1e+21], "seebeck_coefficient_microvolt_per_K": {"300 K": [266, 102, 27, null], "600 K": [357, 174, 54, null], "900 K": [349, 222, 80, null]}, "seebeck_coefficient_with_scattering_by_density_of_states_microvolt_per_K": {"300 K": [216, 66, 9, null], "600 K": [302, 124, 20, null], "900 K": [333, 167, 33, null]}, "conductivity_over_relaxation_time_1e18_per_ohm_m_s": {"300 K": [0.16, 1.5, 12, null], "600 K": [0.15, 1.4, 11, null], "900 K": [0.18, 1.4, 11, null]}, "undoped_seebeck_coefficient_microvolt_per_K": {"600 K": 408, "900 K": 276}, "undoped_seebeck_coefficient_with_scattering_by_density_of_states_microvolt_per_K": {"600 K": 613, "900 K": 396}, "undoped_conductivity_over_relaxation_time_1e18_per_ohm_m_s": {"600 K": 0.0045, "900 K": 0.097}, "undoped_carriers_of_each_sign_per_cm3": {"600 K": 2.5e+16, "900 K": 5.9e+17}, "fermi_level_below_the_valence_band_top_eV": {"300 K": [-0.01, 0.09, 0.39, null], "600 K": [-0.08, 0.06, 0.38, null], "900 K": [-0.16, 0.02, 0.36, null]}, "conductivity_mass_in_electron_masses": {"300 K": [0.18, 0.19, 0.24, null], "600 K": [0.19, 0.2, 0.25, null], "900 K": [0.2, 0.21, 0.26, null]}, "seebeck_mass_in_electron_masses": {"300 K": [0.17, 0.17, 0.19, null], "600 K": [0.17, 0.18, 0.2, null], "900 K": [0.18, 0.18, 0.2, null]}, "highest_power_factor_over_relaxation_time_1e10_W_per_m_K2_s": {"300 K": 1.6, "600 K": 4.5, "900 K": 8.0}, "doping_at_that_power_factor_per_cm3": {"300 K": 6e+18, "600 K": 2e+19, "900 K": 3e+19}, "seebeck_coefficient_at_that_power_factor_microvolt_per_K": {"300 K": 137, "600 K": 135, "900 K": 136}, "gap_of_these_bands_eV": 0.78}, "structure": {"cell": {"a": 8.043}, "sites": [["Ir", "8c", 0.25, 0.25, 0.25], ["P", "24g", 0, 0.1392, 0.3542]], "relaxed_in": "r²SCAN", "starting_structure": "a calculated one from the Materials Project"}, "ground_state": {"method": "r²SCAN", "program": "dft", "energy_above_hull_meV_per_atom": 0, "magnetic_order": "none"}, "notes_on_the_results": {"notes": ["The bands are r²SCAN's, corrected by a fit to HSE06's own levels at 46 k-points. Near the edges the fit misses a point that is left out of it by about 2 meV, on average.", "The bands have a gap of 0.78 eV, against a gap of 0.37 eV in r²SCAN with spin–orbit coupling.", "Within 0.3 eV of their top, the valence bands have maxima at Γ (one valley).", "The undoped crystal's own electrons and holes change the coefficient by 10 μV/K or more up to 10¹⁸ per cm³ at 900 K, and the second set's often at heavier doping and lower temperature too. Those values hang on the gap, and on giving electrons and holes the same relaxation time.", "The undoped values hang on the gap, and the coefficient above all on the assumption that electrons and holes have the same relaxation time. At 600 K they hold only for a perfect crystal, since a real one's defects can outnumber so few carriers. At 300 K the gap is too wide for the sums to give them.", "A null Seebeck coefficient at one doping is where the Fermi level would lie over 0.5 eV beyond the gap, which wasn't calculated.", "The remaining notes are on the crystal's structure and ground state.", "In r²SCAN, a gap as narrow as this crystal's is often half the real one, or less."]}, "run_times": {"this_property": ["r²SCAN+SOC single point with band energies, 6 runs (16 atoms, 5×5×5 k-mesh): from 7 s (bands at 2 k-points) to 45 s (bands at 89 k-points) on 16 vCPUs (AMD EPYC), summing to 1.9 min.", "Gaussian-process model of a hybrid's correction to the bands, 4 runs: 1 to 2 s each on 4 vCPUs (Intel Xeon), summing to 5 s.", "HSE06+SOC single point with band energies, 4 runs (16 atoms, 3×3×3 k-mesh, light settings): from 96 s (bands at 9 k-points) to 2.2 min (bands at 12 k-points) on 16 vCPUs (AMD EPYC), summing to 7.3 min.", "BoltzTraP2, band interpolation and Boltzmann transport (16 atoms, 6 bands, 158 irreducible k-points): 3 s on 4 vCPUs (Intel Xeon).", "BoltzTraP2, band interpolation and search for valleys (16 atoms, 6 bands, 158 irreducible k-points): 2 s on 4 vCPUs (Intel Xeon).", "Together these used 2.5 vCPU-hours."]}}